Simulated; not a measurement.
{"formula": "Ca6InO8", "space_group": "Fm-3m", "property": "electric field gradients and quadrupole couplings", "method": {"name": "r²SCAN", "program": "dft", "known_error": "In our tests on 74 crystals, none a known magnet or with a U, 83 quadrupole couplings lay typically 10% from the measured ones, but small ones can be far off, and in four salts with nearly degenerate d orbitals Fe's Mössbauer splittings were mostly 1.6 to 3 times too large."}, "notes": ["The gradients are for atoms at rest. Vzz is the tensor's principal value of largest size. A coupling is the size of eQVzz/h, for the isotope's tabulated quadrupole moment Q (Stone, IAEA, INDC(NDS)-0833, 2021). A site's number counts its element's sites in the structure's order.", "Spin–orbit coupling is left out, which can move the gradients at and beside In. In our tests it moved some heavy elements' by next to nothing, and Bi's in Bi₂Se₃ by over half.", "The gradients are those of the magnetic state, whose order, uneven filling of the orbitals or slight distortion can give a site a gradient or an asymmetry that the structure's symmetry forbids. Where it makes a site's atoms differ, the largest is given. An NQR line leaves out the hyperfine field of that order, which would split it.", "The remaining notes are on the crystal's structure and ground state.", "Without a U, r²SCAN can turn an insulating oxide or halide with moments into a metal.", "r²SCAN can give a metal moments that are too large, or that the real one lacks, and can choose the wrong order."], "caution": "Some of these results are doubtful; see the notes after them.", "values": {"sites": {"Ca": {"Vzz_1e21_V_per_m2": 1.97, "asymmetry": 0.59, "isotope": "43Ca", "quadrupole_coupling_size_MHz": 1.94, "highest_NQR_line_MHz": 0.4}, "In": {"Vzz_1e21_V_per_m2": 0.0}, "O1": {"Vzz_1e21_V_per_m2": 0.0}, "O2": {"Vzz_1e21_V_per_m2": 8.82, "asymmetry": 0.0, "Vzz_axis": "along ⟨100⟩ (towards a neighbouring In)", "isotope": "17O", "quadrupole_coupling_size_MHz": 5.46, "highest_NQR_line_MHz": 1.64}}}, "structure": {"cell": {"a": 9.539}, "sites": [["Ca", "24d", 0, 0.25, 0.25], ["In", "4a", 0, 0, 0], ["O", "8c", 0.25, 0.25, 0.25], ["O", "24e", 0.2278, 0, 0]], "relaxed_in": "r²SCAN", "starting_structure": "a calculated one from the Alexandria database"}, "ground_state": {"method": "r²SCAN", "program": "dft", "energy_above_hull_meV_per_atom": 80, "magnetic_order": "ferromagnetic", "kind_of_order_is_decided_in_this_method": false}, "notes_on_the_results": {"notes": ["By Löwdin's projections, O2's p orbital along the axis of Vzz holds 1.52 electrons, and the two across it 1.75 each on average. These counts move charge from anions to cations, so they compare only between sites with like neighbours, and to about 0.03 electron. In our tests such counts followed large changes of a gradient, but not always those of about 10%.", "At Ca, a coarser mesh of k-points may change the gradient by up to a quarter, or by 0.04 × 10²¹ V/m² where it is small.", "The remaining notes are on the crystal's structure and ground state.", "The magnetic order is undecided, since the lowest states are too close to rank with confidence.", "The ground state's Fermi level lies about 0.2 eV below a gap of about 3.8 eV, with 1 hole between them for every 15 atoms."]}, "run_times": {"this_property": ["r²SCAN single point with electric field gradients (15 atoms, 1,024 k-points, spin-polarised): 19 s on 16 vCPUs (AMD EPYC).", "r²SCAN single point with electric field gradients (15 atoms, 432 k-points, spin-polarised): 19 s on 4 vCPUs (AMD EPYC).", "r²SCAN single point (15 atoms, 8×8×8 k-mesh, spin-polarised): 14 s on 16 vCPUs (AMD EPYC).", "Together these used 10 vCPU-minutes."]}}